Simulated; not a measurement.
{"formula": "Sc2Ti2CSb2", "space_group": "I4/mmm", "property": "electric field gradients and quadrupole couplings", "method": {"name": "r²SCAN", "program": "dft", "known_error": "In our tests on 74 crystals, none a known magnet or with a U, 83 quadrupole couplings lay typically 10% from the measured ones, but small ones can be far off, and in four salts with nearly degenerate d orbitals Fe's Mössbauer splittings were mostly 1.6 to 3 times too large."}, "notes": ["The gradients are for atoms at rest. Vzz is the tensor's principal value of largest size. A coupling is the size of eQVzz/h, for the isotope's tabulated quadrupole moment Q (Stone, IAEA, INDC(NDS)-0833, 2021).", "Spin–orbit coupling is left out, which can move the gradients at and beside Sb. In our tests it moved some heavy elements' by next to nothing, and Bi's in Bi₂Se₃ by over half.", "The gradients are those of the magnetic state, whose order, uneven filling of the orbitals or slight distortion can give a site a gradient or an asymmetry that the structure's symmetry forbids. Where it makes a site's atoms differ, the largest is given. An NQR line leaves out the hyperfine field of that order, which would split it."], "caution": "Some of these results are doubtful; see the notes after them.", "structure": {"cell": {"a": 4.225, "c": 14.705}, "sites": [["Sc", "4e", 0, 0, 0.1567], ["Ti", "4c", 0, 0.5, 0], ["C", "2a", 0, 0, 0], ["Sb", "4e", 0, 0, 0.3586]], "relaxed_in": "r²SCAN", "starting_structure": "a calculated one from the Alexandria database"}, "values": {"sites": {"Sc": {"Vzz_1e21_V_per_m2": -4.7, "asymmetry": 0.01, "isotope": "45Sc", "quadrupole_coupling_size_MHz": 25.0, "highest_NQR_line_MHz": 5.35}, "Ti": {"Vzz_1e21_V_per_m2": -11.8, "asymmetry": 0.17, "isotope": "49Ti", "quadrupole_coupling_size_MHz": 70.3, "highest_NQR_line_MHz": 15.0}, "C": {"Vzz_1e21_V_per_m2": 1.11, "asymmetry": 0.0}, "Sb": {"Vzz_1e21_V_per_m2": -0.65, "asymmetry": 0.62, "Vzz_axis": "along c (towards a neighbouring Sc)", "isotope": "121Sb", "quadrupole_coupling_size_MHz": 8.54, "highest_NQR_line_MHz": 2.4}}}, "ground_state": {"method": "r²SCAN", "program": "dft", "energy_above_hull_meV_per_atom": 52, "magnetic_order": "antiferromagnetic"}, "notes_on_the_results": {"notes": ["At Sb, a coarser mesh of k-points changes the gradient by 5%.", "By Löwdin's projections, Sb's p orbital along the axis of Vzz holds 1.35 electrons, and the two across it 1.33 each on average. These counts move charge from anions to cations, so they compare only between sites with like neighbours, and to about 0.03 electron. In our tests an imbalance of under 0.2 electron followed the gradient poorly.", "At Sc, Ti and C, a coarser mesh of k-points may change the gradient by up to a quarter, or by 0.04 × 10²¹ V/m² where it is small.", "The remaining notes are on the crystal's structure and ground state.", "Only some starts reach its moments, and DFT often gives such a metal moments that the real one lacks, so this one's may not be real."]}, "run_times": {"this_property": ["r²SCAN single point with electric field gradients, 2 runs (14 atoms, spin-polarised): 61 s (420 k-points) and 2.1 min (864 k-points) on 16 vCPUs (AMD EPYC).", "r²SCAN single point (14 atoms, 400 k-points, spin-polarised): 2.1 min on 16 vCPUs (AMD EPYC).", "Together these used 83 vCPU-minutes."]}}